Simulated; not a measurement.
{"formula": "Zn2Ni3O8", "space_group": "C2/m", "property": "surface energy and band edges", "of": {"face": "(1 0 0)", "termination": "Zn, with 4 O at 0.94 Å beneath it as cut"}, "method": {"name": "r²SCAN+U (U = 2.4 eV on Ni) on a slab, with HSE06 for the band edges that are marked so", "program": "dft", "known_error": "In our tests on ten faces, ionisation energies were on average 0.4 eV off in HSE06 and 0.8 in r²SCAN, and up to 1.1 and 1.7 too low (MgO), and seven faces' affinities 0.3 and 0.4 eV off on average, and up to 0.9 and 1.2; the surface energy is untested. No slab in those tests had a U."}, "notes": ["The cut breaks 14.9 Zn–O (2.12 Å) bonds per nm², besides 7.5 Zn–O (2.68 Å) contacts, for the two new faces together.", "With a U, the d or f electrons at a face may have several states, and no other was sought.", "The slab is bare and stoichiometric. A learned potential (PET-OMat) chose its cut and starting positions, from which r²SCAN+U relaxed it, with its middle held. A reconstruction may have been missed.", "The remaining notes are on the crystal's structure and ground state.", "In a compound of low-spin Fe, Co or Ni without moments, the gap in r²SCAN+U can be too wide as well as too narrow."], "caution": "Some of these results are doubtful; see the notes after them.", "structure": {"cell": {"a": 9.675, "b": 5.577, "c": 4.802, "beta": 103.52}, "sites": [["Zn", "4i", 0.2908, 0, 0.8847], ["Ni", "2a", 0, 0, 0], ["Ni", "4h", 0, 0.2516, 0.5], ["O", "4i", 0.1011, 0, 0.3791], ["O", "4i", 0.392, 0, 0.5816], ["O", "8j", 0.1132, 0.2262, 0.8712]], "relaxed_in": "r²SCAN+U (U = 2.4 eV on Ni)", "starting_structure": "a calculated one from the Alexandria database", "slab": {"atoms": 65, "thickness_A": 23.5, "surface_cell": {"a": 4.8, "b": 5.58, "gamma": 90.0}}}, "values": {"surface_energy_J_per_m2": 0.65, "ionisation_energy_eV": 6.88, "electron_affinity_eV": 5.81, "ionisation_energy_hse06_eV": 7.83, "electron_affinity_hse06_eV": 5.52, "gap_at_face_eV": 1.06, "tensile_surface_stress_averaged_over_directions_N_per_m": -2.4, "outer_atoms_move_out_from_slab_middle_A": {"Zn": -0.76}}, "ground_state": {"method": "r²SCAN+U", "program": "dft", "energy_above_hull_meV_per_atom": 81, "magnetic_order": "none"}, "notes_on_the_results": {"notes": ["The band edges in HSE06 rest on its gap for the crystal, of 2.32 eV. If this gap lies between the filled and the empty d levels of Ni, HSE06 may overstate it, since in pyrite it sets such levels over 1 eV farther apart than GW does (Zhang and Jiang, 2021, Front. Chem. 9, 747972)."]}, "run_times": {"this_property": ["The learned potential PET-OMat, first guess at the structure, which DFT may not use (13 atoms): 12 s on 4 vCPUs (AMD EPYC).", "The learned potential PET-OMat, screening and relaxations of candidate slabs, 3 runs (at most 128 atoms): from 58 s (1 face) to 7.0 min (14 faces) on 16 vCPUs (AMD EPYC), summing to 9.1 min.", "r²SCAN+U relaxation in a fixed cell (39 atoms, 12 k-points, cell with vacuum, 5 steps): 55 s on 4 vCPUs (Intel Xeon Platinum 8488C).", "r²SCAN+U relaxation in a fixed cell, 5 runs (cell with vacuum): from 20 s (65 atoms, 20 k-points, 3 steps) to 2.9 min (156 atoms, 6 k-points, 7 steps) on 16 vCPUs, summing to 5.5 min.", "r²SCAN+U single point, 7 runs: from 17 s (13 atoms, 120 k-points) to 17 min (104 atoms, 12 k-points, cell with vacuum) on 4 vCPUs, summing to 21 min.", "r²SCAN+U single point, 9 runs: from 8 s (39 atoms, 12 k-points, cell with vacuum) to 9.9 min (65 atoms, 120 k-points, cell with vacuum) on 16 vCPUs, summing to 16 min.", "r²SCAN+U single point with band energies, 3 runs (cell with vacuum): from 27 s (65 atoms, 20 k-points, bands at 28 k-points) to 2.1 min (65 atoms, 36 k-points, bands at 38 k-points) on 16 vCPUs, summing to 4.5 min.", "r²SCAN+U single point with band energies, 2 runs (13 atoms, bands at 1 k-point): 9 s (60 k-points) and 13 s (135 k-points) on 4 vCPUs (Intel Xeon).", "HSE06 single point with band energies (13 atoms, 135 k-points, bands at 5 k-points): 27 s on 16 vCPUs (AMD EPYC).", "HSE06 single point, 3 runs (cell with vacuum): from 45 s (39 atoms, 9 k-points) to 2.4 min (104 atoms, 4 k-points) on 16 vCPUs, summing to 5.0 min.", "Together these used 12 vCPU-hours.", "These runs were for 4 cuts of its faces together."]}}